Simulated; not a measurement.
{"formula": "Mo2C", "space_group": "P-31m", "property": "dilute substitutional solute", "of": {"solute": "P"}, "method": {"name": "r²SCAN supercell, relaxed in a fixed cell and corrected for its strain", "program": "dft", "known_error": "In pure non-magnetic metals, plain r²SCAN missed 22 measured heats of solution by 0.13 eV on average and up to 0.5, 32 changes of volume by 0.6 Å³ and up to 3.8, with transition metals' the worst, and 18 bindings with a vacancy by 0.07 eV and up to 0.2, and all three heats at saturation were 0.3 to 0.7 eV too high; no compound was checked."}, "notes": ["One atom of P took the place of one of C or Mo in a supercell of 72 atoms that repeats every 9.5 Å, and the atoms were relaxed in the fixed cell. Each of three unlike sites was calculated.", "An element's sites are numbered in the order in which the structure lists them."], "caution": "Some of these results are doubtful; see the notes after them.", "structure": {"cell": {"a": 5.214, "c": 4.756}, "sites": [["Mo", "6k", 0.3333, 0, 0.2485], ["C", "1a", 0, 0, 0], ["C", "2d", "1/3", "2/3", 0.5]], "relaxed_in": "r²SCAN", "starting_structure": "a calculated one from the Open Quantum Materials Database"}, "values": {"replaces": "C", "site": ["C", "1a", 0, 0, 0], "heat_of_solution_from_its_element_eV": 1.0, "chemical_potential_of_the_replaced_atom_for_that_heat_from_its_element_eV": -0.34, "heat_of_solution_at_saturation_eV": 2.42, "change_of_volume_Å3_per_solute_atom": 10.7}, "ground_state": {"method": "r²SCAN", "program": "dft", "energy_above_hull_meV_per_atom": 19, "magnetic_order": "none"}, "notes_on_the_results": {"notes": ["Its heat of solution on C1 is 1.00 eV, counted from black P (space group Cmce; measured enthalpies usually start from red P or else from white P, which lies higher). That is for the growth of the host that favours the solute most, with a chemical potential, counted from the element at 0 K, of −0.34 eV for C, in equilibrium with elemental Mo. The heat would be 1.10 eV on C2 and 2.78 eV on Mo, in the growth that favours each. So those differences needn't be site preferences. The P prefers the site of C1 to that of Mo by 1.80 eV where the host is grown poorest in C, and the site of C1 to that of Mo by 1.73 eV where it is poorest in Mo. At saturation the heat on C1 is 2.42 eV, with chemical potentials, counted from the elements at 0 K, of −1.42 eV for P and −0.34 eV for C, in equilibrium with elemental Mo and solid MoP from the Materials Project. The higher the heat at saturation, the less dissolves.", "With the P on C1, relaxing moves the nearest atoms: 6 Mo by 0.01 to 0.32 Å outwards. The P ends 0.51 Å off the site, and as nearest neighbours has 6 Mo at 2.24 to 2.44 Å. By the cell's stress and the host's bulk modulus, each atom of P would swell the crystal by 10.7 Å³, or 86% of a mean atom's volume. For the fixed cell's strain, 0.08 eV has been taken off its energy there. For a large misfit, larger cells changed the heats by up to 0.2 eV in our three tests, and may change them by more. This state has no moments, and no run started with one on the solute.", "On C2 the P would change the volume by +10.4 Å³, and has 6 Mo at 2.28 Å. On Mo it would change the volume by −0.9 Å³, ends 0.65 Å off the site, and has 2 C at 1.87 Å.", "No site between the atoms was calculated. Each cell was relaxed again after the P had been pushed 0.3 Å off its place, so that no symmetry could hold it. That lowered the cell's energy by 0.47 eV for the lone P on C1, and the results above are for that form. A lower form may still have been missed. Zero-point motion and the entropy of vibrations are left out.", "The remaining notes are on the crystal's structure and ground state.", "The crystal lies 19 meV per atom above another structure of this formula, one from the Materials Project in space group Pbcn."]}, "run_times": {"this_property": ["Choice of a supercell: 2 s on 16 vCPUs (AMD EPYC).", "r²SCAN single point, 2 runs (9 atoms, 1,536 k-points): 3 s each on one H100 GPU.", "r²SCAN single point, 9 runs: from 9 s (9 atoms, 1,536 k-points) to 6.6 min (72 atoms, 192 k-points) on 16 vCPUs, summing to 23 min.", "r²SCAN relaxation in a fixed cell, 10 runs (72 atoms, 3×3×3 k-mesh): from 43 s (5 steps) to 3.2 min (12 steps) on 16 vCPUs (AMD EPYC), summing to 19 min.", "Together these used 11 vCPU-hours and 5 s of an H100.", "Its runs, timed or not, include those on the perfect crystal, but not any shared ones behind its elements' energies and its competing phases."]}}